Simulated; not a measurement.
{"formula": "K4PtP2S8", "space_group": "P-1", "property": "band gap", "method": {"name": "HSE06, without phonons or spin–orbit coupling, but for the values that name the coupling", "program": "dft", "known_error": "In our tests on nine compounds of Pd, Pt or Ir without moments, none an oxide, fluoride or chloride, HSE06 missed the measured gap by 0.3 eV on average, either way."}, "notes": ["The change that spin–orbit coupling makes to the gap is from HSE06 made self-consistent with it.", "Coordinates of k are in the reciprocal axes of the conventional cell."], "structure": {"cell": {"a": 6.313, "b": 6.849, "c": 8.941, "alpha": 88.36, "beta": 82.43, "gamma": 84.55}, "sites": [["K", "2i", 0.2486, 0.7849, 0.5294], ["K", "2i", 0.2877, 0.3324, 0.1406], ["Pt", "1a", 0, 0, 0], ["P", "2i", 0.1762, 0.2707, 0.7352], ["S", "2i", 0.1355, 0.8064, 0.1915], ["S", "2i", 0.2446, 0.2618, 0.5084], ["S", "2i", 0.2263, 0.5285, 0.8192], ["S", "2i", 0.3268, 0.0357, 0.8488]], "relaxed_in": "r²SCAN+rVV10", "starting_structure": "a guess, made by putting other elements into another crystal's structure, and relaxing or resizing it with learned potentials"}, "values": {"band_gap_eV": 3.21, "gap_type": "direct", "valence_top_at": "zone-boundary point k = (0.5, 0, 0)", "conduction_bottom_at": "zone-boundary point k = (0.5, 0, 0)", "least_direct_gap_eV": 3.21, "band_gap_with_spin_orbit_eV": 3.17, "least_direct_gap_with_spin_orbit_eV": 3.17}, "ground_state": {"method": "r²SCAN+rVV10", "program": "dft", "energy_above_hull_meV_per_atom": 0, "band_gap_eV": 2.3, "band_gap_with_spin_orbit_eV": 2.25, "magnetic_order": "none"}, "run_times": {"this_property": ["HSE06 single point with band energies, 2 runs (15 atoms): 17 s (12 k-points, bands at 1 k-point) and 29 s (30 k-points, bands at 9 k-points) on 16 vCPUs (Intel Xeon).", "HSE06+SOC single point with band energies (15 atoms, 12 k-points, bands at 1 k-point): 1.9 min on 16 vCPUs (Intel Xeon).", "Together these used 42 vCPU-minutes."]}}